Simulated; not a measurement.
{"formula": "Ba(N3)2", "space_group": "P2_1/m", "property": "point defect", "of": {"defect": "Ba vacancy"}, "method": {"name": "HSE06 supercell at one k-point, with the atoms held where r²SCAN left them after a search in PBEsol, and corrected for its size", "program": "VASP 6.6.1, with our DFT code for the band gap and the permittivities, and pydefect 0.10.1 for the correction"}, "notes": ["Charges from +2 to −2 were calculated, in a supercell of 56 atoms whose images lie 10.3 Å apart. There, at one mean-value k-point, away from Γ, VASP relaxed eleven defect structures with PBEsol, and then, with r²SCAN, the best at each charge that the defect held. A relaxation stops, often at its first step in the second functional, once it is predicted to gain under 4 meV more in the first or 8 meV in the second, and that gain is counted. One that runs out of steps may have up to 50 meV left. The size correction (after Kumagai and Oba) uses a static permittivity of 5.3 to 8.1 by axis.", "The remaining notes are on the crystal's structure and ground state.", "r²SCAN makes azides too stable beside N₂. So an azide can seem stable though the real one would release energy by giving off N₂.", "The gap in r²SCAN is typically 20 to 30% too narrow, by our tests."], "caution": "Some of these results are doubtful; see the notes after them.", "values": {"stable_charges": null, "transition_levels": null}, "structure": {"cell": {"a": 5.451, "b": 4.389, "c": 9.632, "beta": 99.26}, "sites": [["Ba", "2e", 0.1723, 0.25, 0.2174], ["N", "2e", 0.1384, 0.25, 0.9033], ["N", "2e", 0.3506, 0.25, 0.8923], ["N", "2e", 0.5613, 0.25, 0.8838], ["N", "2e", 0.709, 0.25, 0.3342], ["N", "2e", 0.7423, 0.25, 0.4576], ["N", "2e", 0.7752, 0.25, 0.5813]], "relaxed_in": "r²SCAN", "starting_structure": "a measured one from the Crystallography Open Database"}, "ground_state": {"method": "r²SCAN", "program": "our DFT code", "energy_above_hull_meV_per_atom": 65, "magnetic_order": "none"}, "notes_on_the_results": {"notes": ["VASP then ran HSE06 on three of the defect's structures and on the perfect cell, with the atoms held. Those are the states that were stable in r²SCAN or might become so, and the hybrid hasn't tested any other charge. The valence-band top is the perfect cell's highest level, moved by r²SCAN's step from its k-point to the true top, and the gap of 5.1 eV is HSE06's by our DFT code.", "Its levels in HSE06 aren't settled, since not every run finished soundly.", "Counting from the valence-band top, the study from r²SCAN's energies, in the same gap, has (0/−1) at 0.08 eV; (−1/−2) at 0.83 eV.", "These further numbers aren't settled. By HSE06's own states, at −1 and −2, (−1/−2) lies 1.05 eV above the valence-band top. The energy of so spread a hole depends on the cell. At its one k-point, the perfect crystal's highest filled level lies 0.11 eV below the valence-band top, and the hole gains up to 0.14 eV by exchange with itself."], "on_the_method": {"known_error": "This sort of defect wasn't checked systematically, but donors' levels deeper than 0.1 eV were 0.3 eV from measured ones on average, and anion vacancies' 0.5 eV."}}, "run_times": {"this_property": ["Our DFT code, r²SCAN single point (14 atoms, 48 k-points): 8 s on 4 vCPUs (AMD EPYC).", "Our DFT code, HSE06 single point with band energies (14 atoms, 24 k-points, bands at 1 k-point): 43 s on 16 vCPUs (AMD EPYC).", "Our DFT code, r²SCAN single point with band energies (14 atoms, 105 k-points, bands at 4 k-points): 11 s on 4 vCPUs (AMD EPYC).", "Our DFT code, r²SCAN DFPT Γ-point phonons, permittivity and Born charges with their ground state (14 atoms, 48 k-points, further k-points of its own for the field's response): 17 s on 16 vCPUs (AMD EPYC).", "pydefect, finite-size charge corrections, 13 runs: 2 to 3 s each on 4 vCPUs, summing to 28 s.", "Its runs, timed or not, include those on the perfect crystal, and the semilocal search for the defect's structures."]}}